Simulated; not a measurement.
{"material": "monolayer PdSe₂ on Zr(0001)", "family": "contacts to monolayer semiconductors", "design": {"channel": "PdSe2", "contact": "Zr", "face": null}, "system": "monolayer PdSe₂ on Zr(0001)", "channel": "PdSe₂", "contact": "Zr", "contact_structure": "hcp", "contact_face": "(0001)", "method": "One unstrained sheet on a slab of the contact, relaxed in r²SCAN+rVV10 by our DFT code, with 0.1 eV of Gaussian smearing, from a structure that the learned potential PET-MAD had chosen and relaxed. The free sheet's HSE06 band edges, with spin–orbit shifts from r²SCAN in VASP, are placed by the electrostatic potential at the sheet's innermost atoms. The values are the cells' weighted mean.", "check_against_measurements": {"summary": "Against published spectra of 18 monolayers on clean conductors (such as those of Bruix et al.), hole barriers were 0.20 eV off (root mean square, and 0.64 at worst), and the change from one channel to another 0.13 eV off, while three monolayer transistors' electron barriers (Xing et al. and Liu et al.) were 0.16 to 0.63 eV under the calculated ones. The change from one contact to another is much less sure: in those spectra it was 0.23 eV off, no better than predicting no change (0.20), and in devices, mostly of thicker flakes that were calculated as one sheet, it was 0.34 eV off against 0.42, a gain that rests on one laboratory's series, with only 5 of 14 large calculated changes measured at half their size or more. One more measured contact gave no result, as its relaxation didn't settle. A later comparison, with one spectrum each of MoSSe, WSSe, PtTe₂, phosphorene, arsenene and PbI₂ (such as that of Sakano et al.), was worse: their hole barriers were 0.38 eV off (0.73 for phosphorene), and a change of channel 0.41 eV, against 0.73 for predicting none. Beyond those, only the dichalcogenides of Mo and W, PtSe₂, InSe and GaSe were compared. The other properties, the metallic compounds and most of the other contacts weren't.", "properties": {"electron barrier": {"bar": "missed, with an error of 0.23 eV in a change of contact in spectra, against 0.20 for predicting no change, though it met the bar in devices and, over all the spectra, for a change of channel", "least_change_taken_as_resolved": "0.45 eV"}, "hole barrier": {"bar": "missed, with an error of 0.23 eV in a change of contact in spectra, against 0.20 for predicting no change, though it met the bar in devices and, over all the spectra, for a change of channel", "least_change_taken_as_resolved": "0.45 eV"}}, "failed": {"a barrier's change between two contacts, against spectra": "an error in a change of 0.23 eV, against a bar of 0.40 and 0.20 for predicting no change, though it beat that against devices"}}, "limits": "This is an ideal, clean and static contact to an undoped sheet, unlike a metal that is evaporated straight onto one. The free sheet's edges are moved rigidly, which leaves out the contact's screening of the gap and the mixing of their states. Barriers read from transistors can be far lower. Only pure Fe, Co and Ni have spin, and no charge density wave is looked for, though a contact's free top layer can relax into one. The sheet can shift one thin slab's work function by up to about 0.3 eV.", "caution": "Some of these results are doubtful; see the notes after them.", "definitions": "The electron barrier is the sheet's conduction edge less the Fermi level, and the hole barrier the Fermi level less its valence edge. The spacing is between the two facing planes of atoms. The work of separation parts the two without letting either relax.", "free_sheet": {"structure": "pentagonal", "lattice_A": [5.642, 5.847], "ionisation_energy_eV": 5.971, "electron_affinity_eV": 3.726}, "values": {"electron_barrier_eV": 1.346, "hole_barrier_eV": 0.899, "work_function_of_slab_underside_eV": 4.343, "vacuum_level_change_on_adding_sheet_eV": 1.014, "rigid_work_of_separation_J_per_m2": 5.391, "spacing_between_outer_planes_A": 1.918}, "cells": [{"contact_thickness": "4 planes", "contact_strains": [0.0073, 0.0045], "area_A2": 164.92, "weight": 0.5, "values": {"electron_barrier_eV": 1.306, "hole_barrier_eV": 0.939, "work_function_of_slab_underside_eV": 4.338, "vacuum_level_change_on_adding_sheet_eV": 1.026, "rigid_work_of_separation_J_per_m2": 5.416, "spacing_between_outer_planes_A": 1.914}, "largest_force_eV_per_A": 0.052, "structure_from_learned_potential": {"cell_A": [[5.642, 0.0, 0.0], [0.0, 29.233, 0.0], [0.0, 0.0, 26.798]], "symbols": ["Se", "Se", "Pd", "Pd", "Se", "Se", "Se", "Se", "Pd", "Pd", "Se", "Se", "Se", "Se", "Pd", "Pd", "Se", "Se", "Se", "Se", "Pd", "Pd", "Se", "Se", "Se", "Se", "Pd", "Pd", "Se", "Se", "Zr", "Zr", "Zr", "Zr", "Zr", "Zr", "Zr", "Zr", "Zr", "Zr", "Zr", "Zr", "Zr", "Zr", "Zr", "Zr", "Zr", "Zr", "Zr", "Zr", "Zr", "Zr", "Zr", "Zr", "Zr", "Zr", "Zr", "Zr", "Zr", "Zr", "Zr", "Zr", "Zr", "Zr", "Zr", "Zr", "Zr", "Zr", "Zr", "Zr", "Zr", "Zr", "Zr", "Zr", "Zr", "Zr", "Zr", "Zr", "Zr", "Zr", "Zr", "Zr", "Zr", "Zr", "Zr", "Zr", "Zr", "Zr", "Zr", "Zr", "Zr", "Zr", "Zr", "Zr", "Zr", "Zr", "Zr", "Zr", "Zr", "Zr", "Zr", "Zr"], "positions_A": [[4.122, 19.313, 18.952], [5.372, 23.202, 18.201], [4.942, 20.842, 17.061], [9.701, 25.354, 16.715], [7.099, 25.65, 16.552], [8.342, 22.67, 16.537], [4.042, 26.735, 18.977], [4.342, 29.108, 18.93], [5.458, 27.698, 17.171], [8.38, 30.805, 17.984], [4.69, 30.961, 16.27], [7.421, 29.084, 16.524], [3.539, 32.209, 19.798], [4.131, 34.292, 18.964], [5.185, 34.434, 16.656], [8.071, 35.034, 17.326], [5.402, 37.17, 16.596], [7.338, 32.768, 16.632], [2.599, 37.243, 18.436], [4.176, 41.073, 19.032], [4.508, 40.172, 16.625], [8.339, 42.119, 17.226], [6.438, 43.574, 16.613], [7.091, 39.966, 16.628], [3.729, 43.384, 19.094], [5.787, 47.008, 19.543], [5.36, 45.039, 18.254], [10.623, 47.375, 16.726], [7.203, 48.846, 16.51], [8.916, 45.613, 16.583], [2.699, 1.68, 14.615], [-0.053, -0.005, 14.534], [2.949, 4.986, 14.696], [-0.027, 3.369, 14.505], [2.768, 8.342, 15.964], [0.244, 6.546, 14.451], [2.858, 11.355, 14.471], [0.016, 9.669, 14.478], [2.873, 14.607, 14.62], [0.003, 12.793, 14.715], [2.791, 17.951, 14.59], [-0.023, 16.215, 14.79], [2.878, 21.13, 14.522], [-0.079, 19.576, 14.465], [2.805, 24.349, 14.453], [-0.019, 23.075, 15.705], [2.845, 27.48, 14.776], [-0.084, 26.025, 14.464], [0.94, 1.624, 12.047], [3.761, 29.233, 12.047], [0.94, 4.872, 12.047], [3.761, 3.248, 12.047], [0.94, 8.12, 12.047], [3.761, 6.496, 12.047], [0.94, 11.368, 12.047], [3.761, 9.744, 12.047], [0.94, 14.616, 12.047], [3.761, 12.992, 12.047], [0.94, 17.864, 12.047], [3.761, 16.24, 12.047], [0.94, 21.112, 12.047], [3.761, 19.488, 12.047], [0.94, 24.361, 12.047], [3.761, 22.737, 12.047], [0.94, 27.609, 12.047], [3.761, 25.985, 12.047], [2.821, 1.624, 9.42], [0.0, 0.0, 9.42], [2.821, 4.872, 9.42], [0.0, 3.248, 9.42], [2.821, 8.12, 9.42], [0.0, 6.496, 9.42], [2.821, 11.368, 9.42], [0.0, 9.744, 9.42], [2.821, 14.616, 9.42], [0.0, 12.992, 9.42], [2.821, 17.864, 9.42], [0.0, 16.24, 9.42], [2.821, 21.112, 9.42], [0.0, 19.488, 9.42], [2.821, 24.361, 9.42], [0.0, 22.737, 9.42], [2.821, 27.609, 9.42], [0.0, 25.985, 9.42], [0.94, 1.624, 7.0], [3.761, 29.233, 7.0], [0.94, 4.872, 7.0], [3.761, 3.248, 7.0], [0.94, 8.12, 7.0], [3.761, 6.496, 7.0], [0.94, 11.368, 7.0], [3.761, 9.744, 7.0], [0.94, 14.616, 7.0], [3.761, 12.992, 7.0], [0.94, 17.864, 7.0], [3.761, 16.24, 7.0], [0.94, 21.112, 7.0], [3.761, 19.488, 7.0], [0.94, 24.361, 7.0], [3.761, 22.737, 7.0], [0.94, 27.609, 7.0], [3.761, 25.985, 7.0]]}, "structure_after_dft": {"cell_A": [[5.642, 0.0, 0.0], [0.0, 29.233, 0.0], [0.0, 0.0, 26.798]], "symbols": ["Se", "Se", "Pd", "Pd", "Se", "Se", "Se", "Se", "Pd", "Pd", "Se", "Se", "Se", "Se", "Pd", "Pd", "Se", "Se", "Se", "Se", "Pd", "Pd", "Se", "Se", "Se", "Se", "Pd", "Pd", "Se", "Se", "Zr", "Zr", "Zr", "Zr", "Zr", "Zr", "Zr", "Zr", "Zr", "Zr", "Zr", "Zr", "Zr", "Zr", "Zr", "Zr", "Zr", "Zr", "Zr", "Zr", "Zr", "Zr", "Zr", "Zr", "Zr", "Zr", "Zr", "Zr", "Zr", "Zr", "Zr", "Zr", "Zr", "Zr", "Zr", "Zr", "Zr", "Zr", "Zr", "Zr", "Zr", "Zr", "Zr", "Zr", "Zr", "Zr", "Zr", "Zr", "Zr", "Zr", "Zr", "Zr", "Zr", "Zr", "Zr", "Zr", "Zr", "Zr", "Zr", "Zr", "Zr", "Zr", "Zr", "Zr", "Zr", "Zr", "Zr", "Zr", "Zr", "Zr", "Zr", "Zr"], "positions_A": [[4.281, 19.088, 18.927], [5.338, 22.82, 17.362], [4.521, 20.571, 16.833], [10.046, 25.006, 16.704], [7.518, 25.906, 16.584], [7.863, 22.667, 16.579], [3.912, 27.649, 18.585], [4.081, 29.739, 19.506], [5.456, 27.565, 16.718], [8.251, 31.142, 18.141], [4.64, 31.079, 16.382], [7.398, 29.338, 16.582], [2.926, 32.651, 19.981], [3.916, 34.533, 19.122], [4.957, 34.301, 16.721], [8.034, 35.245, 17.265], [5.362, 37.103, 16.61], [7.245, 32.994, 16.647], [2.568, 37.491, 18.209], [4.998, 41.026, 19.114], [4.552, 40.321, 16.754], [8.249, 42.074, 16.827], [6.415, 43.736, 16.69], [7.04, 39.847, 16.596], [3.673, 42.888, 18.906], [6.104, 46.902, 19.324], [5.087, 44.812, 18.591], [10.981, 47.152, 16.718], [7.411, 48.574, 16.526], [9.192, 45.458, 16.596], [2.71, 1.711, 14.599], [-0.07, 0.082, 14.578], [2.96, 5.007, 14.635], [-0.032, 3.366, 14.504], [2.79, 8.291, 15.656], [0.248, 6.462, 14.515], [2.853, 11.284, 14.446], [-0.049, 9.643, 14.511], [2.865, 14.555, 14.632], [0.034, 12.776, 14.853], [2.85, 17.85, 14.649], [0.006, 16.133, 14.613], [2.78, 21.062, 14.58], [-0.054, 19.511, 14.51], [2.788, 24.336, 14.555], [-0.082, 22.711, 14.765], [2.896, 27.624, 14.843], [0.007, 25.935, 14.526], [0.94, 1.624, 12.091], [3.761, 29.233, 12.091], [0.94, 4.872, 12.091], [3.761, 3.248, 12.091], [0.94, 8.12, 12.091], [3.761, 6.496, 12.091], [0.94, 11.368, 12.091], [3.761, 9.744, 12.091], [0.94, 14.616, 12.091], [3.761, 12.992, 12.091], [0.94, 17.864, 12.091], [3.761, 16.24, 12.091], [0.94, 21.112, 12.091], [3.761, 19.488, 12.091], [0.94, 24.361, 12.091], [3.761, 22.737, 12.091], [0.94, 27.609, 12.091], [3.761, 25.985, 12.091], [2.821, 1.624, 9.453], [0.0, 0.0, 9.453], [2.821, 4.872, 9.453], [0.0, 3.248, 9.453], [2.821, 8.12, 9.453], [0.0, 6.496, 9.453], [2.821, 11.368, 9.453], [0.0, 9.744, 9.453], [2.821, 14.616, 9.453], [0.0, 12.992, 9.453], [2.821, 17.864, 9.453], [0.0, 16.24, 9.453], [2.821, 21.112, 9.453], [0.0, 19.488, 9.453], [2.821, 24.361, 9.453], [0.0, 22.737, 9.453], [2.821, 27.609, 9.453], [0.0, 25.985, 9.453], [0.94, 1.624, 7.048], [3.761, 29.233, 7.048], [0.94, 4.872, 7.048], [3.761, 3.248, 7.048], [0.94, 8.12, 7.048], [3.761, 6.496, 7.048], [0.94, 11.368, 7.048], [3.761, 9.744, 7.048], [0.94, 14.616, 7.048], [3.761, 12.992, 7.048], [0.94, 17.864, 7.048], [3.761, 16.24, 7.048], [0.94, 21.112, 7.048], [3.761, 19.488, 7.048], [0.94, 24.361, 7.048], [3.761, 22.737, 7.048], [0.94, 27.609, 7.048], [3.761, 25.985, 7.048]]}}, {"contact_thickness": "5 planes", "contact_strains": [0.0073, 0.0045], "area_A2": 164.92, "weight": 0.5, "values": {"electron_barrier_eV": 1.387, "hole_barrier_eV": 0.858, "work_function_of_slab_underside_eV": 4.348, "vacuum_level_change_on_adding_sheet_eV": 1.002, "rigid_work_of_separation_J_per_m2": 5.366, "spacing_between_outer_planes_A": 1.922}, "largest_force_eV_per_A": 0.025, "structure_from_learned_potential": {"cell_A": [[5.642, 0.0, 0.0], [0.0, 29.233, 0.0], [0.0, 0.0, 29.518]], "symbols": ["Se", "Se", "Pd", "Pd", "Se", "Se", "Se", "Se", "Pd", "Pd", "Se", "Se", "Se", "Se", "Pd", "Pd", "Se", "Se", "Se", "Se", "Pd", "Pd", "Se", "Se", "Se", "Se", "Pd", "Pd", "Se", "Se", "Zr", "Zr", "Zr", "Zr", "Zr", "Zr", "Zr", "Zr", "Zr", "Zr", "Zr", "Zr", "Zr", "Zr", "Zr", "Zr", "Zr", "Zr", "Zr", "Zr", "Zr", "Zr", "Zr", "Zr", "Zr", "Zr", "Zr", "Zr", "Zr", "Zr", "Zr", "Zr", "Zr", "Zr", "Zr", "Zr", "Zr", "Zr", "Zr", "Zr", "Zr", "Zr", "Zr", "Zr", "Zr", "Zr", "Zr", "Zr", "Zr", "Zr", "Zr", "Zr", "Zr", "Zr", "Zr", "Zr", "Zr", "Zr", "Zr", "Zr", "Zr", "Zr", "Zr", "Zr", "Zr", "Zr", "Zr", "Zr", "Zr", "Zr", "Zr", "Zr", "Zr", "Zr", "Zr", "Zr", "Zr", "Zr", "Zr", "Zr", "Zr", "Zr", "Zr", "Zr", "Zr", "Zr", "Zr", "Zr", "Zr", "Zr"], "positions_A": [[4.612, 9.895, 21.561], [5.525, 13.488, 20.397], [5.92, 11.085, 19.683], [9.738, 15.254, 19.29], [7.317, 16.022, 19.012], [8.225, 12.805, 19.126], [3.647, 17.134, 21.316], [4.339, 19.353, 21.529], [5.1, 17.902, 19.398], [8.406, 21.062, 20.56], [4.648, 21.267, 18.83], [7.313, 19.373, 19.088], [3.71, 22.433, 22.324], [4.031, 24.599, 21.557], [5.097, 24.747, 19.241], [7.929, 25.285, 19.938], [5.277, 27.495, 19.191], [7.294, 23.025, 19.224], [2.404, 27.456, 21.107], [4.794, 31.684, 21.551], [4.271, 30.569, 19.264], [9.835, 33.428, 19.54], [6.888, 33.595, 19.406], [7.173, 30.285, 19.203], [4.438, 33.918, 22.115], [5.668, 37.264, 22.518], [6.125, 35.414, 21.063], [9.724, 38.383, 19.216], [7.139, 38.241, 19.123], [9.087, 35.833, 19.316], [2.837, 1.715, 17.035], [-0.041, 0.028, 17.138], [2.857, 4.902, 17.138], [-0.027, 3.192, 17.319], [2.89, 7.984, 16.982], [0.178, 6.582, 18.257], [2.804, 11.095, 17.281], [-0.047, 9.735, 17.037], [2.722, 14.501, 17.018], [-0.096, 13.055, 17.81], [2.89, 17.806, 17.369], [-0.085, 16.201, 17.094], [2.668, 21.197, 17.201], [-0.084, 19.522, 17.08], [2.914, 24.519, 17.295], [-0.045, 22.916, 17.096], [2.679, 27.885, 18.66], [0.207, 26.103, 17.044], [0.94, 1.624, 14.624], [3.761, 29.233, 14.624], [0.94, 4.872, 14.624], [3.761, 3.248, 14.624], [0.94, 8.12, 14.624], [3.761, 6.496, 14.624], [0.94, 11.368, 14.624], [3.761, 9.744, 14.624], [0.94, 14.616, 14.624], [3.761, 12.992, 14.624], [0.94, 17.864, 14.624], [3.761, 16.24, 14.624], [0.94, 21.112, 14.624], [3.761, 19.488, 14.624], [0.94, 24.361, 14.624], [3.761, 22.737, 14.624], [0.94, 27.609, 14.624], [3.761, 25.985, 14.624], [2.821, 1.624, 12.043], [0.0, 0.0, 12.043], [2.821, 4.872, 12.043], [0.0, 3.248, 12.043], [2.821, 8.12, 12.043], [0.0, 6.496, 12.043], [2.821, 11.368, 12.043], [0.0, 9.744, 12.043], [2.821, 14.616, 12.043], [0.0, 12.992, 12.043], [2.821, 17.864, 12.043], [0.0, 16.24, 12.043], [2.821, 21.112, 12.043], [0.0, 19.488, 12.043], [2.821, 24.361, 12.043], [0.0, 22.737, 12.043], [2.821, 27.609, 12.043], [0.0, 25.985, 12.043], [0.94, 1.624, 9.428], [3.761, 29.233, 9.428], [0.94, 4.872, 9.428], [3.761, 3.248, 9.428], [0.94, 8.12, 9.428], [3.761, 6.496, 9.428], [0.94, 11.368, 9.428], [3.761, 9.744, 9.428], [0.94, 14.616, 9.428], [3.761, 12.992, 9.428], [0.94, 17.864, 9.428], [3.761, 16.24, 9.428], [0.94, 21.112, 9.428], [3.761, 19.488, 9.428], [0.94, 24.361, 9.428], [3.761, 22.737, 9.428], [0.94, 27.609, 9.428], [3.761, 25.985, 9.428], [2.821, 1.624, 7.0], [0.0, 0.0, 7.0], [2.821, 4.872, 7.0], [0.0, 3.248, 7.0], [2.821, 8.12, 7.0], [0.0, 6.496, 7.0], [2.821, 11.368, 7.0], [0.0, 9.744, 7.0], [2.821, 14.616, 7.0], [0.0, 12.992, 7.0], [2.821, 17.864, 7.0], [0.0, 16.24, 7.0], [2.821, 21.112, 7.0], [0.0, 19.488, 7.0], [2.821, 24.361, 7.0], [0.0, 22.737, 7.0], [2.821, 27.609, 7.0], [0.0, 25.985, 7.0]]}, "structure_after_dft": {"cell_A": [[5.642, 0.0, 0.0], [0.0, 29.233, 0.0], [0.0, 0.0, 29.518]], "symbols": ["Se", "Se", "Pd", "Pd", "Se", "Se", "Se", "Se", "Pd", "Pd", "Se", "Se", "Se", "Se", "Pd", "Pd", "Se", "Se", "Se", "Se", "Pd", "Pd", "Se", "Se", "Se", "Se", "Pd", "Pd", "Se", "Se", "Zr", "Zr", "Zr", "Zr", "Zr", "Zr", "Zr", "Zr", "Zr", "Zr", "Zr", "Zr", "Zr", "Zr", "Zr", "Zr", "Zr", "Zr", "Zr", "Zr", "Zr", "Zr", "Zr", "Zr", "Zr", "Zr", "Zr", "Zr", "Zr", "Zr", "Zr", "Zr", "Zr", "Zr", "Zr", "Zr", "Zr", "Zr", "Zr", "Zr", "Zr", "Zr", "Zr", "Zr", "Zr", "Zr", "Zr", "Zr", "Zr", "Zr", "Zr", "Zr", "Zr", "Zr", "Zr", "Zr", "Zr", "Zr", "Zr", "Zr", "Zr", "Zr", "Zr", "Zr", "Zr", "Zr", "Zr", "Zr", "Zr", "Zr", "Zr", "Zr", "Zr", "Zr", "Zr", "Zr", "Zr", "Zr", "Zr", "Zr", "Zr", "Zr", "Zr", "Zr", "Zr", "Zr", "Zr", "Zr", "Zr", "Zr"], "positions_A": [[4.508, 9.928, 21.636], [4.313, 12.999, 19.468], [5.791, 10.858, 19.608], [10.008, 15.505, 19.303], [7.428, 16.057, 19.113], [7.249, 12.845, 19.319], [3.692, 17.415, 21.263], [4.274, 19.578, 21.831], [5.193, 18.126, 19.512], [8.352, 21.138, 20.661], [4.658, 21.262, 18.899], [7.382, 19.41, 19.093], [3.247, 22.616, 22.474], [4.0, 24.612, 21.626], [5.091, 24.487, 19.255], [8.118, 25.394, 19.801], [5.394, 27.523, 19.179], [7.314, 23.122, 19.225], [2.59, 27.598, 20.851], [4.899, 31.952, 21.447], [4.383, 30.655, 19.232], [9.726, 33.475, 19.578], [7.013, 33.845, 19.248], [7.14, 30.343, 19.154], [4.644, 34.202, 22.016], [5.776, 37.399, 22.428], [6.116, 35.745, 20.705], [9.211, 38.69, 19.341], [6.902, 37.769, 19.172], [9.567, 35.921, 19.091], [2.88, 1.708, 17.049], [-0.021, 0.0, 17.096], [2.965, 4.88, 17.092], [0.076, 3.144, 17.36], [2.869, 8.049, 17.018], [0.156, 6.4, 17.256], [2.76, 11.26, 17.44], [-0.09, 9.672, 17.106], [2.77, 14.5, 17.151], [-0.081, 12.909, 17.152], [2.884, 17.803, 17.293], [-0.021, 16.249, 17.115], [2.704, 21.172, 17.153], [-0.071, 19.53, 17.082], [2.917, 24.507, 17.193], [-0.037, 22.848, 17.063], [2.742, 27.92, 18.353], [0.193, 26.005, 17.124], [0.94, 1.624, 14.645], [3.761, 29.233, 14.645], [0.94, 4.872, 14.645], [3.761, 3.248, 14.645], [0.94, 8.12, 14.645], [3.761, 6.496, 14.645], [0.94, 11.368, 14.645], [3.761, 9.744, 14.645], [0.94, 14.616, 14.645], [3.761, 12.992, 14.645], [0.94, 17.864, 14.645], [3.761, 16.24, 14.645], [0.94, 21.112, 14.645], [3.761, 19.488, 14.645], [0.94, 24.361, 14.645], [3.761, 22.737, 14.645], [0.94, 27.609, 14.645], [3.761, 25.985, 14.645], [2.821, 1.624, 12.076], [0.0, 0.0, 12.076], [2.821, 4.872, 12.076], [0.0, 3.248, 12.076], [2.821, 8.12, 12.076], [0.0, 6.496, 12.076], [2.821, 11.368, 12.076], [0.0, 9.744, 12.076], [2.821, 14.616, 12.076], [0.0, 12.992, 12.076], [2.821, 17.864, 12.076], [0.0, 16.24, 12.076], [2.821, 21.112, 12.076], [0.0, 19.488, 12.076], [2.821, 24.361, 12.076], [0.0, 22.737, 12.076], [2.821, 27.609, 12.076], [0.0, 25.985, 12.076], [0.94, 1.624, 9.463], [3.761, 29.233, 9.463], [0.94, 4.872, 9.463], [3.761, 3.248, 9.463], [0.94, 8.12, 9.463], [3.761, 6.496, 9.463], [0.94, 11.368, 9.463], [3.761, 9.744, 9.463], [0.94, 14.616, 9.463], [3.761, 12.992, 9.463], [0.94, 17.864, 9.463], [3.761, 16.24, 9.463], [0.94, 21.112, 9.463], [3.761, 19.488, 9.463], [0.94, 24.361, 9.463], [3.761, 22.737, 9.463], [0.94, 27.609, 9.463], [3.761, 25.985, 9.463], [2.821, 1.624, 7.054], [0.0, 0.0, 7.054], [2.821, 4.872, 7.054], [0.0, 3.248, 7.054], [2.821, 8.12, 7.054], [0.0, 6.496, 7.054], [2.821, 11.368, 7.054], [0.0, 9.744, 7.054], [2.821, 14.616, 7.054], [0.0, 12.992, 7.054], [2.821, 17.864, 7.054], [0.0, 16.24, 7.054], [2.821, 21.112, 7.054], [0.0, 19.488, 7.054], [2.821, 24.361, 7.054], [0.0, 22.737, 7.054], [2.821, 27.609, 7.054], [0.0, 25.985, 7.054]]}}], "notes_on_the_results": {"notes": ["in the first cell, the contact's top atoms have rearranged, by up to 1.01 Å over the learned potential's relaxation and DFT's, while the slab's underside was held flat, so the barriers and the step in the vacuum level include any change that this makes in the contact", "in the second cell, the contact's top atoms have rearranged, by up to 1.17 Å over the learned potential's relaxation and DFT's, while the slab's underside was held flat, so the barriers and the step in the vacuum level include any change that this makes in the contact", "a bond in the sheet has changed by over 10%, so the barriers only say where the free sheet's edges would lie"]}, "run_times": ["starting structure from the learned potential PET-MAD, 2 runs (102 to 120 atoms): 105 to 118 s each on 16 vCPUs (AMD EPYC).", "r²SCAN+rVV10 relaxation in our DFT code, 4 runs (102 to 120 atoms): 834 to 5,462 s each on 60 vCPUs (AMD EPYC, Intel Xeon).", "r²SCAN+rVV10 single point in our DFT code, 2 runs (102 to 120 atoms): 269 to 760 s each on 60 vCPUs (AMD EPYC, Intel Xeon).", "r²SCAN+rVV10 single points on the whole and its two parts in our DFT code, 2 runs (102 to 120 atoms): 427 to 1,658 s each on 60 vCPUs (AMD EPYC)."]}